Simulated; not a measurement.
{"formula": "Co2V2O5(SeO3)2", "space_group": "P2_1/m", "property": "orbital make-up of the electronic states", "method": {"name": "r²SCAN+U (U = 2.3 eV on Co and 1 eV on V), with Löwdin's projections of the states", "program": "our DFT code", "known_error": "In our tests on eleven compounds of Cr to Ni, VASP's U, which acts on other orbitals than our DFT code's, gave the d states 1 to 9 points more of the valence edge, in one made the lowest empty state another band's, and moved the d states' centre up by up to 0.4 eV and the anion's p down by up to 0.6 in the five where those were compared, while another choice of orbitals often changes a share by 10 to 60% of itself."}, "notes": ["Our DFT code projects the states on free atoms' orbitals, made orthogonal by Löwdin's method, and our own script averages over energy, so counts and shares are approximate.", "A shell's centre is the mean energy of the middle 80% of its filled states, over all its element's atoms, and its marks are the means around their 10% and 90% points. Its count includes its share of the bonds, so a formally empty shell has one too.", "What a shell has below the lowest energy that is counted, as in the 2s bands of N, O and F, is left out, so its count can be short.", "Energies are from the valence-band top, and states are counted down to −12 eV. A shell may have gaps between its marks, so its centre is a mean and needn't be a level. Weight in a distant band can pull a mark far out, and the centre too.", "The U lowers the filled states of the shell that it acts on and raises the empty ones, so these figures depend on its size.", "The shares of the highest filled and the lowest empty state are means over any states that are degenerate with them. Those within 0.3 eV can differ, since a flatter band nearby can outweigh that state.", "The rest of the states lies in shells that aren't named, such as most elements' outer s, or in no orbital, as between the atoms. Most metals' empty p shells aren't projected on, so their neighbours' counts and shares take in part of that weight.", "These states are calculated without spin–orbit coupling, which would split Se 4p.", "The remaining notes are on the crystal's structure and ground state.", "In our tests on oxides, the gap in r²SCAN with a U missed measured ones by 0.5 eV on average, and was about as often too wide as too narrow.", "r²SCAN+U can choose the wrong magnetic order, or give one to a crystal that really has none."], "caution": "The crystal's structure or ground state is in some doubt; see the notes after the results.", "values": {"filled_shells": {"Co 3d": {"electrons_per_atom": 7.1, "centre_eV": -2.52, "lower_mark_eV": -5.3, "upper_mark_eV": -0.4}, "V 3d": {"electrons_per_atom": 2.9, "centre_eV": -4.05, "lower_mark_eV": -5.7, "upper_mark_eV": -2.0}, "Se 4p": {"electrons_per_atom": 2.0, "centre_eV": -5.54, "lower_mark_eV": -7.4, "upper_mark_eV": -1.7}, "O 2p": {"electrons_per_atom": 4.8, "centre_eV": -3.47, "lower_mark_eV": -6.3, "upper_mark_eV": -1.3}}, "shares_within_0.3_eV_of_the_valence_band_top_percent": {"Co 3d": 55, "O 2p": 35, "Se 4p": 4, "V 3d": 2, "the rest": 4}, "shares_within_0.3_eV_of_the_conduction_band_bottom_percent": {"V 3d": 70, "O 2p": 19, "Se 4p": 4, "Co 3d": 1, "the rest": 5}, "shares_of_the_highest_filled_state_percent": {"Co 3d": 51, "O 2p": 37, "Se 4p": 5, "V 3d": 2, "the rest": 5}, "shares_of_the_lowest_empty_state_percent": {"V 3d": 69, "O 2p": 17, "Se 4p": 7, "Co 3d": 1, "the rest": 6}}, "structure": {"cell": {"a": 4.795, "b": 8.866, "c": 10.635, "beta": 101.12}, "sites": [["Co", "4f", 0.042, 0.07, 0.3663], ["V", "4f", 0.4642, 0.5617, 0.1495], ["Se", "2e", 0.6112, 0.25, 0.5499], ["Se", "2e", 0.8607, 0.25, 0.1016], ["O", "2e", 0.3121, 0.25, 0.4328], ["O", "2e", 0.682, 0.25, 0.8511], ["O", "2e", 0.8296, 0.25, 0.2553], ["O", "4f", 0.2121, 0.5973, 0.496], ["O", "4f", 0.2335, 0.041, 0.2082], ["O", "4f", 0.2495, 0.0764, 0.7395], ["O", "4f", 0.3741, 0.6002, 0.9525]], "relaxed_in": "r²SCAN+U (U = 2.3 eV on Co and 1 eV on V)", "starting_structure": "a measured one from the Crystallography Open Database"}, "ground_state": {"method": "r²SCAN+U", "program": "our DFT code", "energy_above_hull_meV_per_atom": 0, "magnetic_order": "antiferromagnetic"}, "notes_on_the_results": {"notes": ["The remaining notes are on the crystal's structure and ground state.", "The electrons with a U may settle in several states, and this is the lowest that a search found in this cell."]}, "run_times": {"this_property": ["Our DFT code, r²SCAN+U single point with density of states (68 atoms, 3×3×3 k-mesh, 252-point k-mesh for the density of states, spin-polarised): 7.1 min on 16 vCPUs (AMD EPYC)."]}}